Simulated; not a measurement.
{"formula": "Ni3OF5", "space_group": "Pmn2_1", "property": "orbital make-up of the electronic states", "method": {"name": "r²SCAN+U (U = 2.4 eV on Ni), with Löwdin's projections of the states", "program": "our DFT code", "known_error": "In our tests on eleven compounds of Cr to Ni, VASP's U, which acts on other orbitals than our DFT code's, gave the d states 1 to 9 points more of the valence edge, in one made the lowest empty state another band's, and moved the d states' centre up by up to 0.4 eV and the anion's p down by up to 0.6 in the five where those were compared, while another choice of orbitals often changes a share by 10 to 60% of itself."}, "notes": ["Our DFT code projects the states on free atoms' orbitals, made orthogonal by Löwdin's method, and our own script averages over energy, so counts and shares are approximate.", "A shell's centre is the mean energy of the middle 80% of its filled states, over all its element's atoms, and its marks are the means around their 10% and 90% points. Its count includes its share of the bonds, so a formally empty shell has one too.", "What a shell has below the lowest energy that is counted, as in the 2s bands of N, O and F, is left out, so its count can be short.", "Energies are from the valence-band top, and states are counted down to −12 eV. A shell may have gaps between its marks, so its centre is a mean and needn't be a level. Weight in a distant band can pull a mark far out, and the centre too.", "The U lowers the filled states of the shell that it acts on and raises the empty ones, so these figures depend on its size.", "The shares of the highest filled and the lowest empty state are means over any states that are degenerate with them. Those within 0.3 eV can differ, since a flatter band nearby can outweigh that state.", "The rest of the states lies in shells that aren't named, such as most elements' outer s, or in no orbital, as between the atoms. Most metals' empty p shells aren't projected on, so their neighbours' counts and shares take in part of that weight.", "The remaining notes are on the crystal's structure and ground state.", "In our tests on five chlorides and bromides, the gap in r²SCAN with a U was up to 1.5 eV too narrow. We have tested no fluoride, whose gap may be several eV too narrow.", "r²SCAN+U can choose the wrong magnetic order, or give one to a crystal that really has none."], "caution": "The crystal's structure or ground state is in some doubt; see the notes after the results.", "values": {"filled_shells": {"Ni 3d": {"electrons_per_atom": 8.1, "centre_eV": -2.47, "lower_mark_eV": -5.5, "upper_mark_eV": -0.9}, "O 2p": {"electrons_per_atom": 4.8, "centre_eV": -3.03, "lower_mark_eV": -5.7, "upper_mark_eV": -0.6}, "F 2p": {"electrons_per_atom": 5.7, "centre_eV": -3.8, "lower_mark_eV": -5.9, "upper_mark_eV": -1.5}}, "shares_within_0.3_eV_of_the_valence_band_top_percent": {"Ni 3d": 41, "O 2p": 30, "F 2p": 27, "the rest": 2}, "shares_within_0.3_eV_of_the_conduction_band_bottom_percent": {"O 2p": 73, "Ni 3d": 22, "F 2p": 2, "the rest": 2}, "shares_of_the_highest_filled_state_percent": {"Ni 3d": 43, "F 2p": 29, "O 2p": 27, "the rest": 1}, "shares_of_the_lowest_empty_state_percent": {"O 2p": 73, "Ni 3d": 22, "F 2p": 3, "the rest": 2}}, "structure": {"cell": {"a": 9.191, "b": 4.644, "c": 4.648}, "sites": [["Ni", "2a", 0, 0.2329, 0], ["Ni", "4b", 0.162, 0.7521, 0.4792], ["O", "2a", 0, 0.9396, 0.2923], ["F", "2a", 0, 0.5389, 0.6892], ["F", "4b", 0.1674, 0.0483, 0.7908], ["F", "4b", 0.1692, 0.4421, 0.1808]], "relaxed_in": "r²SCAN+U (U = 2.4 eV on Ni)", "starting_structure": "a calculated one from the Alexandria database"}, "ground_state": {"method": "r²SCAN+U", "program": "our DFT code", "energy_above_hull_meV_per_atom": 67, "magnetic_order": "antiferromagnetic"}, "notes_on_the_results": {"notes": ["The remaining notes are on the crystal's structure and ground state.", "A non-collinear magnetic order, of which none was calculated, is likely to be lower."]}, "run_times": {"this_property": ["Our DFT code, r²SCAN+U single point with density of states (36 atoms, 54 k-points, 432-point k-mesh for the density of states, spin-polarised): 4.4 min on 16 vCPUs (AMD EPYC)."]}}